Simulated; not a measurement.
{"formula": "NpIBr3", "space_group": "Pmma", "property": "orbital make-up of the electronic states", "method": {"name": "r²SCAN+rVV10, with Löwdin's projections of the states", "program": "our DFT code", "known_error": "In our tests on 61 crystals, our DFT code and VASP agreed within 0.05 eV on a centre and 1 point on a share nine times in ten, but another choice of orbitals often changes a share by 10 to 60% of itself, and typically moves a centre by 0.1 eV, or by 0.3 for an early metal's d and 0.7 for a metal's p."}, "notes": ["Our DFT code projects the states on free atoms' orbitals, made orthogonal by Löwdin's method, and our own script averages over energy, so counts and shares are approximate.", "A shell's centre is the mean energy of the middle 80% of its filled states, over all its element's atoms, and its marks are the means around their 10% and 90% points. Its count includes its share of the bonds, so a formally empty shell has one too.", "Energies are from the valence-band top, and states are counted down to −12 eV, or −17 for Np 6d, I 5p and Br 4p. A shell may have gaps between its marks, so its centre is a mean and needn't be a level. Weight in a distant band can pull a mark far out, and the centre too.", "In reality the 5f states of Np are much changed by spin–orbit coupling and by correlation, which are left out, so their figures are only a rough guide.", "The shares of the highest filled and the lowest empty state are means over any states that are degenerate with them. Those within 0.3 eV can differ, since a flatter band nearby can outweigh that state.", "The rest of the states lies in shells that aren't named, such as most elements' outer s, or in no orbital, as between the atoms. Most metals' empty p shells aren't projected on, so their neighbours' counts and shares take in part of that weight.", "The d shell of Np is wide enough to take in part of the neighbours' states, so its weight in the filled states can be too high.", "These states are calculated without spin–orbit coupling, which would split Br 4p and I 5p.", "The remaining notes are on the crystal's structure and ground state.", "A partly filled 5f shell has several states in r²SCAN, and a calculation can end in one that is up to 0.1 eV per atom above the lowest, with another gap and another ranking of the magnetic orders.", "The ground state's moments on neptunium are the spins alone, without the orbital moments that spin–orbit coupling brings. The real moments on neptunium, and their order, may be quite different, or they may vanish.", "r²SCAN puts the filled 5f levels of neptunium too high and the empty ones too low, so the real gap may be much wider than r²SCAN's, as it was by 1.5 to 2 eV in our tests of three dioxides.", "The ground state leaves out spin–orbit coupling, which may narrow its gap.", "r²SCAN+rVV10 can choose the wrong magnetic order, or give one to a crystal that really has none."], "caution": "The crystal's structure or ground state is in some doubt; see the notes after the results.", "values": {"filled_shells": {"Np 6d": {"electrons_per_atom": 2.2, "centre_eV": null, "lower_mark_eV": null, "upper_mark_eV": -1.4}, "Np 5f": {"electrons_per_atom": 3.9, "centre_eV": -1.08, "lower_mark_eV": -2.2, "upper_mark_eV": -0.5}, "I 5p": {"electrons_per_atom": 5.1, "centre_eV": -1.04, "lower_mark_eV": -2.6, "upper_mark_eV": -0.3}, "Br 4p": {"electrons_per_atom": 5.2, "centre_eV": -2.48, "lower_mark_eV": -3.7, "upper_mark_eV": -1.2}}, "shares_within_0.3_eV_of_the_valence_band_top_percent": {"I 5p": 69, "Np 5f": 21, "Br 4p": 6, "Np 6d": 3, "the rest": 1}, "shares_within_0.3_eV_of_the_conduction_band_bottom_percent": {"Np 5f": 80, "Br 4p": 9, "I 5p": 8, "Np 6d": 1, "the rest": 1}, "shares_of_the_highest_filled_state_percent": {"I 5p": 70, "Np 5f": 19, "Br 4p": 7, "Np 6d": 4, "the rest": 1}, "shares_of_the_lowest_empty_state_percent": {"Np 5f": 91, "Br 4p": 4, "I 5p": 3, "the rest": 1}}, "structure": {"cell": {"a": 9.138, "b": 4.273, "c": 9.435}, "sites": [["Np", "2e", 0.25, 0, 0.2315], ["I", "2e", 0.25, 0, 0.538], ["Br", "2e", 0.25, 0, 0.9501], ["Br", "4j", 0.0438, 0.5, 0.2315]], "relaxed_in": "r²SCAN+rVV10", "starting_structure": "a calculated one from the Alexandria database"}, "ground_state": {"method": "r²SCAN+rVV10", "program": "our DFT code", "energy_above_hull_meV_per_atom": 100, "magnetic_order": "antiferromagnetic", "kind_of_order_is_decided_in_this_method": false}, "notes_on_the_results": {"notes": ["Part of Np 6d lies far down, among the s bands, which pull its lower mark down to −14.2 eV, and can pull its centre too, which comes out at −4.20 eV, so neither is given as a value.", "The remaining notes are on the crystal's structure and ground state.", "Its orders lie further apart than couplings of spins could put them, mostly by their fillings of the 5f orbitals, so the order is in doubt."]}, "run_times": {"this_property": ["Our DFT code, r²SCAN+rVV10 single point with density of states (20 atoms, 63 k-points, 325-point k-mesh for the density of states, spin-polarised): 6.8 min on 16 vCPUs (Intel Xeon)."]}}